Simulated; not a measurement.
{"formula": "CaInPuBr6", "space_group": "P-31c", "property": "orbital make-up of the electronic states", "method": {"name": "r²SCAN+U (U = 1 eV on Pu), with Löwdin's projections of the states", "program": "dft", "known_error": "We haven't tested it with a U on an f shell, and without a U another choice of orbitals often changes a share by 10 to 60% of itself, and typically moves a centre by 0.1 eV, or by 0.3 for an early metal's d and 0.7 for a metal's p."}, "notes": ["The DFT code projects the states on free atoms' orbitals, made orthogonal by Löwdin's method, and our own script averages over energy, so counts and shares are approximate.", "A shell's centre is the mean energy of the middle 80% of its filled states, over all its element's atoms, and its marks are the means around their 10% and 90% points. Its count includes its share of the bonds, so a formally empty shell has one too.", "Energies are from the valence-band top, and states are counted down to −12 eV, or −17 for In 5s, In 5p, Pu 6d and Br 4p. A shell may have gaps between its marks, so its centre is a mean and needn't be a level. Weight in a distant band can pull a mark far out, and the centre too.", "The U lowers the filled states of the shell that it acts on and raises the empty ones, so these figures depend on its size.", "In reality the 5f states of Pu are much changed by spin–orbit coupling and by correlation, which are left out, so their figures are only a rough guide.", "The shares of the highest filled and the lowest empty state are means over any states that are degenerate with them. Those within 0.3 eV can differ, since a flatter band nearby can outweigh that state.", "The rest of the states lies in shells that aren't named, such as most elements' outer s, or in no orbital, as between the atoms. Most metals' empty p shells aren't projected on, so their neighbours' counts and shares take in part of that weight.", "The empty d shell of Ca is projected on for the shares, and not for the counts.", "The d shells of Ca and Pu are wide enough to take in part of the neighbours' states, so their weight in the filled states can be too high.", "These states are calculated without spin–orbit coupling, which would split Br 4p and In 5p.", "The remaining notes are on the crystal's structure and ground state.", "r²SCAN+U can choose the wrong magnetic order, or give one to a crystal that really has none."], "caution": "The crystal's structure or ground state is in some doubt; see the notes after the results.", "values": {"filled_shells": {"In 5s": {"electrons_per_atom": 2.0, "centre_eV": -2.21, "lower_mark_eV": -4.1, "upper_mark_eV": -0.3}, "In 5p": {"electrons_per_atom": 0.7, "centre_eV": null, "lower_mark_eV": null, "upper_mark_eV": -1.9}, "Pu 6d": {"electrons_per_atom": 1.9, "centre_eV": null, "lower_mark_eV": null, "upper_mark_eV": -1.9}, "Pu 5f": {"electrons_per_atom": 5.2, "centre_eV": -0.79, "lower_mark_eV": -2.2, "upper_mark_eV": -0.2}, "Br 4p": {"electrons_per_atom": 5.5, "centre_eV": -2.26, "lower_mark_eV": -3.2, "upper_mark_eV": -1.4}}, "shares_within_0.3_eV_of_the_valence_band_top_percent": {"Pu 5f": 68, "Br 4p": 18, "In 5s": 12, "Pu 6d": 1, "the rest": 1}, "shares_within_0.3_eV_of_the_conduction_band_bottom_percent": {"Pu 5f": 92, "Br 4p": 6, "the rest": 1}, "shares_of_the_highest_filled_state_percent": {"Br 4p": 48, "In 5s": 36, "Pu 5f": 15, "the rest": 1}, "shares_of_the_lowest_empty_state_percent": {"Pu 5f": 93, "Br 4p": 4, "Ca 3d": 1, "In 5p": 1, "the rest": 1}, "other_spins_edge_below_the_valence_band_top_eV": 0.02, "other_spins_edge_above_the_conduction_band_bottom_eV": 1.68, "top_and_bottom_have_opposite_spins": false}, "structure": {"cell": {"a": 7.512, "c": 13.933}, "sites": [["Ca", "2c", "1/3", "2/3", 0.25], ["In", "2b", 0, 0, 0], ["Pu", "2d", "2/3", "1/3", 0.25], ["Br", "12i", 0.0007, 0.3658, 0.6328]], "relaxed_in": "r²SCAN+U (U = 1 eV on Pu)", "starting_structure": "a calculated one from the Alexandria database"}, "ground_state": {"method": "r²SCAN+U", "program": "dft", "energy_above_hull_meV_per_atom": 9, "magnetic_order": "ferromagnetic", "kind_of_order_is_decided_in_this_method": false}, "notes_on_the_results": {"notes": ["Part of In 5p lies far down, among the s bands, which pull its lower mark down to −14.3 eV, and can pull its centre too, which comes out at −4.36 eV, so neither is given as a value.", "Part of Pu 6d lies far down, among the s bands, which pull its lower mark down to −14.4 eV, and can pull its centre too, which comes out at −4.79 eV, so neither is given as a value.", "The remaining notes are on the crystal's structure and ground state.", "The ground state's moments on plutonium are the spins alone, without the orbital moments that spin–orbit coupling brings. The real moments on plutonium, and their order, may be quite different, or they may vanish.", "The magnetic order is undecided, since the lowest states are too close to rank with confidence. The spins lie 7.5 Å or more apart and hardly couple, so they would be paramagnetic at all but the lowest temperatures.", "An order of the f orbitals strains the crystal by up to 0.3% and shifts atoms by up to 0.02 Å, which is averaged out in the structure that is given.", "The electrons with a U may settle in several states, and this is the lowest that a search found in this cell."]}, "run_times": {"this_property": ["r²SCAN+U single point with density of states, 2 runs (18 atoms, 48 k-points, 324-point k-mesh for the density of states, spin-polarised): 3.8 to 4.0 min each on 16 vCPUs (Intel Xeon).", "Of these, the runs added for the analysis of the shells (methods run: r²SCAN+U) used 64 vCPU-minutes.", "Of these, the runs added for the analysis of the band edges (methods run: r²SCAN+U) used 61 vCPU-minutes.", "A calculation may also rest on runs that weren't added for it."]}}